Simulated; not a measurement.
{"formula": "MgRu6P4", "space_group": "P-6m2", "property": "Bader charges", "method": {"name": "r²SCAN, with Bader's analysis of the density", "program": "our DFT code", "known_error": "In our tests on over 100 crystals, our DFT code's and VASP's mean charges of an element differed by 0.01 e in the median, and by about 0.3 e at most, in perchlorates, where our DFT code's match a calculation with all the electrons."}, "notes": ["Sites are numbered by element in the order of the structure's list, and are given only where an element's atoms differ by 0.05 e or more.", "A Bader charge is not an oxidation state: in a salt it's usually smaller, and in an alloy it also counts how the atoms share the space.", "Our own script averages the atoms' charges, and gives any maximum of the density on a bond between two like atoms of a non-metal or metalloid to those atoms.", "Electrons between the atoms, as in an electride, count as an atom's unless the density has a maximum there."], "structure": {"cell": {"a": 6.981, "c": 3.536}, "sites": [["Mg", "1a", 0, 0, 0], ["Ru", "3j", 0.5379, 0.4621, 0], ["Ru", "3k", 0.1955, 0.8045, 0.5], ["P", "1c", "1/3", "2/3", 0], ["P", "3k", 0.8147, 0.1853, 0.5]], "relaxed_in": "r²SCAN", "starting_structure": "a calculated one, made by putting other elements into a structure from the Materials Project or the Crystallography Open Database and relaxing it with the learned potential PET-OMat"}, "values": {"mean_charges_e": {"Mg": 1.66, "Ru": -0.02, "P": -0.38}, "charges_of_unlike_sites_e": {"Ru1": 0.13, "Ru2": -0.18, "P1": -0.26, "P2": -0.42}, "mean_basin_volumes_Å3": {"Mg": 5.7, "Ru": 14.7, "P": 13.8}}, "ground_state": {"method": "r²SCAN", "program": "our DFT code", "energy_above_hull_meV_per_atom": 0, "magnetic_order": "none"}, "run_times": {"this_property": ["Our DFT code, r²SCAN single point with Bader charges (11 atoms, 686 k-points): 38 s on 4 vCPUs (AMD EPYC)."]}}